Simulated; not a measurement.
{"formula": "Mg3Ga2Al2", "space_group": "Immm", "property": "relaxed structure and formation energy", "method": {"name": "r²SCAN", "program": "dft", "known_error": "On alloys and other crystals with few anions or none in our tests, it missed measured formation enthalpies by 0.05 eV per atom and volumes by 1.5% on average. Its competing phases and elements may have used any of our builds. Put on one zero, their energies agreed within 0.13 meV per atom in nine of ten, but about one magnetic run in fifty ended in another state."}, "notes": ["A learned potential took the relaxation's first steps, and DFT finished it. No distortion of lower symmetry was looked for, except any that an order of spins or orbitals brings, so the crystal may be unstable against one.", "The hull is built from a list of measured and predicted phases of these elements, in the same method. Most of those were relaxed by a learned potential and then loosely by DFT, which in a few left the potential's cell as it was.", "The states at the Fermi level are averaged over about 0.1 eV.", "A label such as Mg1 counts that element's sites, in the structure's order.", "The formation energy is relative to hcp Mg, α-Ga and fcc Al.", "Our list of phases has no other structure of this formula, so none was compared."], "structure": {"cell": {"a": 3.095, "b": 4.479, "c": 18.791}, "sites": [["Mg", "2a", 0, 0, 0], ["Mg", "4j", 0.5, 0, 0.2964], ["Ga", "4j", 0.5, 0, 0.1451], ["Al", "4i", 0, 0, 0.4299]], "relaxed_in": "r²SCAN", "before_relaxation": {"source": "a calculated one from the Alexandria database", "space_group": "Immm", "cell": {"a": 3.203, "b": 4.441, "c": 18.966}, "sites": [["Mg", "2a", 0, 0, 0], ["Mg", "4j", 0.5, 0, 0.2971], ["Ga", "4j", 0.5, 0, 0.1452], ["Al", "4i", 0, 0, 0.4306]]}}, "values": {"formation_energy_eV_per_atom": -0.058, "energy_above_hull_meV_per_atom": 59, "cohesive_energy_eV_per_atom": 2.63, "band_gap_eV": 0.0, "states_at_fermi_level_per_eV_per_atom": 0.33, "unenhanced_sommerfeld_coefficient_mJ_per_K2_per_mol_of_atoms": 0.77, "density_g_per_cm3": 3.4, "volume_Å3_per_atom": 18.61, "magnetic_order": "none", "dimensions_of_bonding": 3, "is_polar": false, "nearest_neighbours_Å": {"Al–Al": 2.63, "Ga–Al": 2.65, "Mg–Ga": 2.84, "Mg–Al": 2.95}, "neighbours": {"Mg1": "8 Al at 3.02 Å, 2 Mg at 3.10 Å and 4 Ga at 3.14 Å", "Mg2": "5 Ga (1 at 2.84 and 4 at 2.94 Å), 2 Al at 2.95 Å and 6 Mg (2 at 3.10 and 4 at 3.23 Å)", "Ga": "2 Al at 2.65 Å, 7 Mg (1 at 2.84, 4 at 2.94 and 2 at 3.14 Å) and 2 Ga at 3.10 Å", "Al": "3 Al (1 at 2.63 and 2 at 3.10 Å), 2 Ga at 2.65 Å and 6 Mg (2 at 2.95 and 4 at 3.02 Å)"}, "lowest_mixture_of_other_formulas": [{"formula": "Mg2Ga", "space_group": "P-62c", "share_of_atoms": 0.429, "formation_energy_eV_per_atom": -0.154, "structure_is_from": "the Materials Project"}, {"formula": "MgGaAl", "space_group": "Pnma", "share_of_atoms": 0.429, "formation_energy_eV_per_atom": -0.119, "structure_is_from": "Alexandria"}, {"formula": "Al", "share_of_atoms": 0.143}], "energy_above_that_mixture_meV_per_atom": 59}, "notes_on_the_results": {"notes": ["No moments survive from a start with parallel spins."]}, "run_times": {"relaxation_and_ground_state": ["The learned potential PET-MAD, first guess at the structure, which DFT may not use (7 atoms): 15 s on 4 vCPUs (AMD EPYC).", "r²SCAN single point, 4 runs (7 atoms): from 7 s (336 k-points, light settings) to 15 s (720 k-points) on 4 vCPUs (AMD EPYC), summing to 41 s.", "r²SCAN relaxation, 2 runs (7 atoms): 14 s (288 k-points, 12 steps) and 24 s (720 k-points, 15 steps) on 16 vCPUs (AMD EPYC).", "r²SCAN single point with band energies (7 atoms, 400 k-points, bands at 297 k-points): 8 s on 16 vCPUs (AMD EPYC).", "Together these used 16 vCPU-minutes."]}}